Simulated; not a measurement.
{"formula": "As2Se3", "space_group": "Pnma", "property": "point defect", "of": {"defect": "Ge on As's site", "site": ["As", "4c", 0.0521, 0.25, 0.1738]}, "method": {"name": "r²SCAN+rVV10 supercell at one k-point, searched from several starting structures in PBEsol, corrected for its size, and set against HSE06's band edges", "program": "VASP 6.6.1, with our DFT code for the band edges and the permittivity, and pydefect 0.10.1 for the correction", "known_error": "Twenty donors' levels were 0.15 eV from measured ones on average, but the seven deeper than 0.1 eV were 0.4 off and the worst 1.4; formation energies were 0.5 eV off for Schottky and Frenkel pairs, nearly all in halides, and a like calculation of neutral oxygen vacancies was 0.8 eV off."}, "notes": ["Only the nearest neighbours are listed, so longer bonds may be left out."], "caution": "Some of these results are doubtful; see the notes after them.", "values": {"host_band_gap_eV": 1.28, "stable_charges": [1, -1], "transition_levels": [{"charges": "+1/-1", "above_valence_band_eV": 0.43, "below_conduction_band_eV": 0.85}], "formation_energy_with_fermi_level_at_valence_band_top_eV": {"+1": 0.26, "0": 1.09, "-1": 1.11}, "formation_energy_with_fermi_level_in_mid_gap_eV": 0.48, "growth_for_these_energies": {"favours_the_defect": "most", "chemical_potentials_from_elements_at_0_K_eV": {"Ge": -0.74, "As": -0.14}, "in_equilibrium_with": ["solid As₄Se₄ from the Materials Project", "solid GeSe₂ from the Materials Project"]}}, "structure": {"cell": {"a": 11.735, "b": 3.711, "c": 11.447}, "sites": [["As", "4c", 0.0521, 0.25, 0.1738], ["As", "4c", 0.3696, 0.25, 0.9599], ["Se", "4c", 0.0564, 0.25, 0.6239], ["Se", "4c", 0.2081, 0.25, 0.313], ["Se", "4c", 0.3675, 0.25, 0.5557]], "relaxed_in": "r²SCAN+rVV10", "starting_structure": "a calculated one from the Open Quantum Materials Database"}, "ground_state": {"method": "r²SCAN+rVV10", "program": "our DFT code", "energy_above_hull_meV_per_atom": 34, "magnetic_order": "none"}, "notes_on_the_results": {"notes": ["The perfect crystal gains by a distortion that a defect or a carrier set off in another calculation, so it is probably unstable at 0 K, and these numbers are for the undistorted form.", "Charges from +1 to −1 were calculated, in a supercell of 60 atoms whose images lie 11.1 Å apart. There, at one mean-value k-point, away from Γ, VASP relaxed eight defect structures with PBEsol, and then, with r²SCAN+rVV10, the best at each charge that the defect held. A relaxation stops, often at its first step in the second functional, once it is predicted to gain under 4 meV more in the first or 8 meV in the second, and that gain is counted. One that runs out of steps may have up to 50 meV left. The size correction (after Kumagai and Oba) uses a static permittivity of 10 to over 200 by axis. Of two sites it is on the one that is lowest at a charge of −1, by 0.13 eV in PBEsol. Its other charges were started only there, and on another site its levels may differ.", "Aligned by the mean electrostatic potential, HSE06's valence-band top lies 0.16 eV below r²SCAN+rVV10's, and its conduction-band bottom 0.23 eV above r²SCAN+rVV10's, whose gap is 0.89 eV with the supercell's settings. Unless it is said below, a deep level stays put while those edges move, so its depth changes by that edge's shift.", "The level (+1/−1) takes more than one electron at once (negative U), and there the charge 0 lies 0.40 eV higher.", "At a charge of −1, it has 3 Se at 2.60 Å, where As had 3 Se at 2.43 to 2.48 Å. At a charge of +1, it has 4 Se at 2.34 to 2.46 Å, where As had 3 Se at 2.43 to 2.48 Å, and lies 0.7 Å off the site, and one Se atom has moved 0.8 Å towards the defect's site.", "With the Fermi level less than 0.16 eV below the conduction-band bottom its energy is below zero, so it would form until it had pushed the Fermi level back.", "The remaining notes are on the crystal's structure and ground state.", "The crystal lies 34 meV per atom above another structure of this formula, a measured one (COD 9011471) in space group P2_1/c, whose strongest bonds, judged by their lengths, form layers.", "At its size, the gap in r²SCAN+rVV10 is typically 20 to 40% too narrow, by our tests, and can be under half the real one."]}, "run_times": {"this_property": ["Our DFT code, r²SCAN single point, 2 runs (20 atoms): 15 s (16 k-points) and 38 s (90 k-points) on 4 vCPUs (AMD EPYC).", "Our DFT code, r²SCAN single point with band energies, 3 runs (20 atoms, 48 k-points): from 15 s (bands at 15 k-points) to 61 s (bands at 89 k-points) on 16 vCPUs, summing to 93 s.", "Our DFT code, r²SCAN single point with band energies (20 atoms, 48 k-points, bands at 4 k-points): 29 s on 4 vCPUs (AMD EPYC).", "Our DFT code, HSE06 single point with band energies (20 atoms, 32 k-points, bands at 4 k-points): 4.0 min on 32 vCPUs (AMD EPYC).", "Our DFT code, r²SCAN DFPT Γ-point phonons, permittivity and Born charges with their ground state (20 atoms, 48 k-points, 400-point k-mesh for the field's response in a reduced basis): 48 min on 16 vCPUs (AMD EPYC).", "Our DFT code, r²SCAN DFPT permittivity and Born charges with their ground state (20 atoms, 180 k-points, further k-points of its own for the field's response): 6.8 min on 16 vCPUs (AMD EPYC).", "Our DFT code, r²SCAN DFPT Γ-point phonons with their ground state (20 atoms, 180 k-points): 4.2 min on 16 vCPUs (AMD EPYC).", "pydefect, finite-size charge corrections, 7 runs: 2 to 3 s each on 4 vCPUs (Intel Xeon), summing to 16 s.", "Its runs, timed or not, include those on the perfect crystal, and any on an element, but not those behind its hull of competing phases."]}}